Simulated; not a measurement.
{"formula": "CuSnF6", "space_group": "P-1", "property": "relaxed structure and formation energy", "method": {"name": "r²SCAN", "program": "dft", "known_error": "On oxides and halides in our tests, it missed measured formation enthalpies by 0.07 eV per atom and volumes by 1% on average. Its competing phases and elements may have used any of our builds. Put on one zero, their energies agreed within 0.13 meV per atom in nine of ten, but about one magnetic run in fifty ended in another state."}, "notes": ["A learned potential took the relaxation's first steps, and DFT finished it. No distortion of lower symmetry was looked for, except any that an order of spins or orbitals brings, so the crystal may be unstable against one.", "The values with spin–orbit coupling rest on a further run, with no atom moved and the spins started along c. All the others leave it out.", "The hull is built from a list of measured and predicted phases of these elements, in the same method. Most of those were relaxed by a learned potential and then loosely by DFT, which in a few left the potential's cell as it was.", "In our tests the cohesive energies of 22 transition metals missed by 0.4 eV per atom on average, and a compound carries its elements' errors in proportion.", "A label such as F1 counts that element's sites, in the structure's order.", "The formation energy is relative to fcc Cu, grey Sn and F₂ molecules.", "Its gap is called direct or indirect in the zone of the magnetic cell, which is twice as large as the crystal's primitive cell and folds its bands.", "r²SCAN can choose the wrong magnetic order, or give one to a crystal that really has none."], "caution": "Some of these results are doubtful; see the notes after them.", "structure": {"cell": {"a": 5.023, "b": 5.081, "c": 5.404, "alpha": 63.18, "beta": 89.68, "gamma": 62.08}, "sites": [["Cu", "1a", 0, 0, 0], ["Sn", "1f", 0.5, 0, 0.5], ["F", "2i", 0.1212, 0.1247, 0.2484], ["F", "2i", 0.2435, 0.1371, 0.7519], ["F", "2i", 0.4056, 0.4703, 0.2645]], "relaxed_in": "r²SCAN", "before_relaxation": {"source": "a measured one from the Crystallography Open Database", "space_group": "P-1", "cell": {"a": 5.105, "b": 5.169, "c": 5.435, "alpha": 62.46, "beta": 89.83, "gamma": 61.62}, "sites": [["Cu", "1a", 0, 0, 0], ["Sn", "1f", 0.5, 0, 0.5], ["F", "2i", 0.133, 0.114, 0.25], ["F", "2i", 0.247, 0.123, 0.748], ["F", "2i", 0.39, 0.471, 0.263]]}}, "values": {"formation_energy_eV_per_atom": -2.376, "energy_above_hull_meV_per_atom": 0, "cohesive_energy_eV_per_atom": 3.93, "band_gap_eV": 1.15, "gap_is_direct": false, "least_direct_gap_eV": 1.21, "density_g_per_cm3": 4.68, "volume_Å3_per_atom": 13.13, "magnetic_order": "antiferromagnetic", "kind_of_order_is_decided_in_this_method": false, "net_moment_μB_per_formula_unit": 0.0, "formation_energy_with_spin_orbit_eV_per_atom": -2.373, "band_gap_with_spin_orbit_eV": 1.14, "dimensions_of_bonding": 3, "is_polar": false, "nearest_neighbours_Å": {"Cu–F": 1.93, "Sn–F": 1.94}, "neighbours": {"Cu": "6 F (4 at 1.93 and 2 at 2.21 Å) [CuF₆ octahedron, uneven bonds]", "Sn": "6 F (2 at 1.94 and 4 at 2.00 Å) [SnF₆ octahedron]", "F1": "1 Cu at 1.93 Å and 1 Sn at 2.00 Å (Cu–F–Sn 141°)", "F2": "1 Cu at 1.93 Å and 1 Sn at 2.00 Å (Cu–F–Sn 139°)", "F3": "1 Sn at 1.94 Å and 1 Cu at 2.21 Å (Sn–F–Cu 140°)"}, "shortest_distances_of_other_pairs_Å": {"Cu–Sn": 3.68}, "lowest_mixture_of_other_formulas": [{"formula": "SnF4", "space_group": "I4/mmm", "share_of_atoms": 0.625, "formation_energy_eV_per_atom": -2.623, "structure_is_from": "the Materials Project"}, {"formula": "CuF2", "space_group": "P2_1/c", "share_of_atoms": 0.375, "formation_energy_eV_per_atom": -1.833, "structure_is_from": "the Materials Project"}], "energy_above_that_mixture_meV_per_atom": -50}, "measured": ["Measured at an unlisted temperature: a = 5.105 Å, b = 5.169 Å, c = 5.435 Å, α = 62.46°, β = 89.83° and γ = 61.62° (Schrötter and Müller, Zeitschrift für Kristallographie 196, 261, 1991; COD 8103869). The relaxed volume is 2.3% smaller. In the measured cell, the relaxed fractional coordinates put every atom within 0.08 Å of its measured place.", "Measured: volume 13.44 Å³/atom (diffraction)."], "notes_on_the_results": {"notes": ["The lowest orders that were compared lie within 1 meV per magnetic atom of each other, so in this method the crystal would order only below about 10 K, if at all, unless other pairs of spins couple more strongly.", "Through its 6 F, Cu shares corners with 6 Sn. Through its 6 F, Sn shares corners with 6 Cu.", "Another structure of this formula, one from the Materials Project in space group R-3, lies 29 meV per atom above the crystal.", "The relaxed crystal is itself among the listed phases, one from the Materials Project, and the Materials Project or the COD lists a sample in its space group.", "The magnetic order is undecided, since the lowest states are too close to rank with confidence.", "The gap depends on the order: in r²SCAN and on the same k-points, another state, with a net moment of 1.0 μB per formula unit, has a gap that is 0.14 eV narrower.", "Without a U, the gap in r²SCAN of a compound with moments on an open d shell can be several times too narrow."]}, "run_times": {"relaxation_and_ground_state": ["r²SCAN single point, 9 runs: from 6 s (8 atoms, 80 k-points, spin-polarised) to 14 s (16 atoms, 40 k-points, spin-polarised, light settings) on 4 vCPUs (AMD EPYC), summing to 88 s.", "r²SCAN single point, 7 runs (spin-polarised): from 5 s (16 atoms, 45 k-points, light settings) to 17 s (16 atoms, 192 k-points) on 16 vCPUs (AMD EPYC), summing to 65 s.", "r²SCAN relaxation (8 atoms, 180 k-points, spin-polarised, 9 steps): 16 s on 16 vCPUs (AMD EPYC).", "r²SCAN single point with band energies, 3 runs (16 atoms, spin-polarised): from 9 s (32 k-points, bands at 16 k-points) to 28 s (192 k-points, bands at 132 k-points) on 16 vCPUs (AMD EPYC), summing to 57 s.", "r²SCAN+SOC single point with band energies (16 atoms, 32 k-points, bands at 16 k-points): 54 s on 16 vCPUs (AMD EPYC).", "Together these used 57 vCPU-minutes."]}}